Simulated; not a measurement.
{"formula": "SrNi4Si2", "space_group": "I4/mcm", "property": "relaxed structure and formation energy", "method": {"name": "r²SCAN", "program": "dft", "known_error": "On alloys and other crystals with few anions or none in our tests, it missed measured formation enthalpies by 0.05 eV per atom and volumes by 1.5% on average. Its competing phases and elements may have used any of our builds. Put on one zero, their energies agreed within 0.13 meV per atom in nine of ten, but about one magnetic run in fifty ended in another state."}, "notes": ["A learned potential took the relaxation's first steps, and DFT finished it. No distortion of lower symmetry was looked for, except any that an order of spins or orbitals brings, so the crystal may be unstable against one.", "The hull is built from a list of measured and predicted phases of these elements, in the same method. Most of those were relaxed by a learned potential and then loosely by DFT, which in a few left the potential's cell as it was.", "In our tests the cohesive energies of 22 transition metals missed by 0.4 eV per atom on average, and a compound carries its elements' errors in proportion.", "The states at the Fermi level are averaged over about 0.1 eV.", "The formation energy is relative to fcc Sr (ferromagnetic in r²SCAN, unlike the real metal; the moments lower that metal by about 8 meV per Sr atom), ferromagnetic fcc Ni and diamond Si.", "Our list of phases has no other structure of this formula, so none was compared."], "values": {"formation_energy_eV_per_atom": -0.425, "energy_above_hull_meV_per_atom": 103, "cohesive_energy_eV_per_atom": 4.67, "band_gap_eV": 0.0, "states_at_fermi_level_per_eV_per_atom": 0.55, "unenhanced_sommerfeld_coefficient_mJ_per_K2_per_mol_of_atoms": 1.3, "density_g_per_cm3": 6.43, "volume_Å3_per_atom": 13.98, "magnetic_order": "none", "dimensions_of_bonding": 3, "is_polar": false, "nearest_neighbours_Å": {"Ni–Ni": 2.32, "Ni–Si": 2.4, "Sr–Ni": 2.92}, "neighbours": {"Sr": "8 Ni at 2.92 Å, 8 Si at 3.34 Å and 2 Sr at 3.55 Å", "Ni": "4 Ni (1 at 2.32, 2 at 2.45 and 1 at 2.56 Å), 4 Si (1 at 2.40 and 3 at 2.46 Å) and 2 Sr at 2.92 Å", "Si": "8 Ni (2 at 2.40 and 6 at 2.46 Å), 1 Si at 3.15 Å and 4 Sr at 3.34 Å"}, "lowest_mixture_of_other_formulas": [{"formula": "SrNi5Si3", "space_group": "Cmcm", "share_of_atoms": 0.429, "formation_energy_eV_per_atom": -0.587, "structure_is_from": "Alexandria"}, {"formula": "SrNi2Si", "space_group": "Pmmn", "share_of_atoms": 0.381, "formation_energy_eV_per_atom": -0.507, "structure_is_from": "OQMD"}, {"formula": "Ni3Si", "space_group": "Pm-3m", "share_of_atoms": 0.191, "formation_energy_eV_per_atom": -0.437, "structure_is_from": "the Materials Project"}], "energy_above_that_mixture_meV_per_atom": 103}, "structure": {"cell": {"a": 7.42, "c": 7.107}, "sites": [["Sr", "4a", 0, 0, 0.25], ["Ni", "16l", 0.1429, 0.6429, 0.1631], ["Si", "8h", 0.3499, 0.8499, 0]], "relaxed_in": "r²SCAN", "before_relaxation": {"source": "a guess, made by putting other elements into another crystal's structure, and relaxing or resizing it with learned potentials", "space_group": "I4/mcm", "cell": {"a": 7.384, "c": 7.147}, "sites": [["Sr", "4a", 0, 0, 0.25], ["Ni", "16l", 0.1428, 0.6428, 0.1627], ["Si", "8h", 0.3502, 0.8502, 0]]}}, "notes_on_the_results": {"notes": ["The relaxed crystal is itself among the listed phases, one built by analogy with a form of SrNi₄Sn₂.", "No lower state came from starting with parallel spins."]}, "run_times": {"relaxation_and_ground_state": ["The learned potential PET-OMat, first guess at the structure, which DFT may not use (14 atoms): 11 s on 4 vCPUs (AMD EPYC).", "r²SCAN single point, 5 runs (14 atoms): from 11 s (192 k-points, light settings) to 32 s (8×8×8 k-mesh) on 4 vCPUs (Intel Xeon), summing to 1.7 min.", "r²SCAN relaxation (14 atoms, 192 k-points, 5 steps): 7 s on 16 vCPUs (AMD EPYC).", "r²SCAN single point with band energies (14 atoms, 6×6×6 k-mesh, bands at 146 k-points): 9 s on 16 vCPUs (AMD EPYC).", "Together these used 12 vCPU-minutes."]}}